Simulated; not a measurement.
{"formula": "LiAcMn2H8", "space_group": "R-3", "property": "magnetic ground state among collinear orders", "method": {"name": "r²SCAN", "program": "dft", "known_error": "On insulators without a U in our tests, it told rightly whether a magnet has a net moment or is an antiferromagnet in 124 of 135, missed measured ordered moments by 0.4 μB on average, and gave an order to 9 of 22 that really have none."}, "notes": ["The moments are spins alone, and a site's is that within a sphere whose radius is about 0.4 of its atom's shortest bond.", "The values with spin–orbit coupling rest on a further run, with no atom moved and the spins started along c. All the others leave it out."], "caution": "Some of these results are doubtful; see the notes after them.", "values": {"magnetic_order": "antiferromagnetic", "kind_of_order_is_decided_in_this_method": true, "net_moment_μB_per_formula_unit": 0.0, "site_moments_μB": {"Mn": [3.3, -3.3]}, "with_spin_orbit": {"sizes_of_spin_moments_μB": {"Mn": 3.3}}, "without_it_on_the_same_k_points": {"sizes_of_spin_moments_μB": {"Mn": 3.3}}, "list_of_orders": [{"order": "the ground state's order (spins opposed in all of the Mn–Mn pairs at 2.96 Å, none at 5.57 Å and all at 5.61 Å)", "energy_meV_per_magnetic_atom": -524}, {"order": "spins opposed in all of the Mn–Mn pairs at 2.96 Å, all at 5.57 Å and all at 5.61 Å", "energy_meV_per_magnetic_atom": -523}, {"order": "spins opposed in 2/3 of the Mn–Mn pairs at 2.96 Å, 1/3 at 5.57 Å and none at 5.61 Å", "energy_meV_per_magnetic_atom": -460}, {"order": "spins opposed in 1/3 of the Mn–Mn pairs at 2.96 Å, 2/3 at 5.57 Å and all at 5.61 Å", "energy_meV_per_magnetic_atom": -336}, {"order": "parallel spins", "energy_meV_per_magnetic_atom": 0}]}, "structure": {"cell": {"a": 4.757, "c": 17.883}, "sites": [["Li", "3a", 0, 0, 0], ["Ac", "3b", 0, 0, 0.5], ["Mn", "6c", 0, 0, 0.3022], ["H", "6c", 0, 0, 0.1938], ["H", "18f", -0.0221, 0.2696, 0.3822]], "relaxed_in": "r²SCAN", "starting_structure": "a calculated one from the Alexandria database"}, "ground_state": {"method": "r²SCAN", "program": "dft", "energy_above_hull_meV_per_atom": 43}, "notes_on_the_results": {"notes": ["By their coarse meshes of k-points, the list's energies can be several meV off.", "Spins are opposed in all of the Mn–Mn pairs at 2.96 Å. The spins form (001) layers 1.1 to 4.8 Å apart, two up and two down.", "This is the lowest state found from 23 collinear starts. The list's distances and energies, per Mn, are from rougher runs with fewer k-points, on one structure close to the final one. With the two compared states relaxed and with the full k-points, this state lies 191 meV per Mn below parallel spins. The list leaves out further states, from −130 up. In the list, the state at 0 is a metal.", "Without a U, the gap in r²SCAN of a compound with moments on an open d shell can be several times too narrow."]}}